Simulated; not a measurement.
{"formula": "Cs3MgCd2Cl9", "space_group": "P-3m1", "property": "Bader charges", "method": {"name": "r²SCAN+rVV10, with Bader's analysis of the density", "program": "our DFT code", "known_error": "In our tests on over 100 crystals, our DFT code's and VASP's mean charges of an element differed by 0.01 e in the median, and by about 0.3 e at most, in perchlorates, where our DFT code's match a calculation with all the electrons."}, "notes": ["Sites are numbered by element in the order of the structure's list, and are given only where an element's atoms differ by 0.05 e or more.", "A Bader charge is not an oxidation state: in a salt it's usually smaller, and in an alloy it also counts how the atoms share the space.", "Our own script averages the atoms' charges, and gives any maximum of the density on a bond between two like atoms of a non-metal or metalloid to those atoms.", "The remaining notes are on the crystal's structure and ground state.", "The gap of a halide in r²SCAN+rVV10 is typically 25 to 35% too narrow, by our tests."], "structure": {"cell": {"a": 7.292, "c": 8.935}, "sites": [["Cs", "1a", 0, 0, 0], ["Cs", "2d", "1/3", "2/3", 0.3319], ["Mg", "1b", 0, 0, 0.5], ["Cd", "2d", "1/3", "2/3", 0.8269], ["Cl", "3e", 0.5, 0, 0], ["Cl", "6i", 0.1625, 0.8375, 0.6614]], "relaxed_in": "r²SCAN+rVV10", "starting_structure": "a calculated one from the Alexandria database"}, "values": {"mean_charges_e": {"Cs": 0.87, "Mg": 1.75, "Cd": 1.25, "Cl": -0.76}, "charges_of_unlike_sites_e": {"Cl1": -0.71, "Cl2": -0.79}, "mean_basin_volumes_Å3": {"Cs": 35.6, "Mg": 5.6, "Cd": 15.4, "Cl": 29.8}}, "ground_state": {"method": "r²SCAN+rVV10", "program": "our DFT code", "energy_above_hull_meV_per_atom": 4, "magnetic_order": "none"}, "run_times": {"this_property": ["Our DFT code, r²SCAN+rVV10 single point with Bader charges (15 atoms, 5×5×5 k-mesh): 42 s on 4 vCPUs (Intel Xeon)."]}}